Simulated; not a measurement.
{"formula": "YMoN3", "space_group": "Ama2", "property": "Seebeck coefficient against doping and temperature", "of": {"carriers": "electrons"}, "method": {"name": "Boltzmann equation at a constant relaxation time, on r²SCAN's bands with spin–orbit coupling", "program": "The DFT code and BoltzTraP2 26.3.1", "known_error": "In our only tests with gaps over 1 eV in r²SCAN, on three oxides and TiCoSb, whose gaps reach 2.2 eV, it fell short of all 14 measured coefficients, typically by a third."}, "notes": ["BoltzTraP2 interpolated the bands from 477 k-points that symmetry leaves distinct, and misses further points near the edges by about 1 meV.", "Each mass is that of one parabolic band with as many electrons and the same conductivity or Seebeck coefficient. Those are of the electrons alone, and count the undoped crystal's own among them.", "While one sign of carrier conducts, the coefficient depends on how the relaxation time changes with energy, and not on its length. The second set of values has scattering in proportion to the density of states, which in doped crystals missed measurements by more, nearly always falling short, and sometimes had the wrong sign.", "The highest power factor is sought among the dopings of 10¹⁷ to 10²¹ per cm³ that give the coefficient the carriers' own sign, and leave the Fermi level within 0.5 eV of the gap.", "Doping only moves the Fermi level in the static crystal's bands, which is crude at 10²¹ per cm³. Phonon drag and polarons are left out, and whether the crystal can be so doped or so heated isn't calculated.", "The remaining notes are on the crystal's structure and ground state.", "The gap in r²SCAN is typically 20 to 30% too narrow, by our tests."], "caution": "Some of these results are doubtful; see the notes after them.", "structure": {"cell": {"a": 3.741, "b": 14.45, "c": 5.405}, "sites": [["Y", "4b", 0.25, 0.1676, 0], ["Mo", "4b", 0.25, 0.4114, 0.0508], ["N", "4b", 0.25, 0.0551, 0.6482], ["N", "4b", 0.25, 0.3028, 0.2301], ["N", "4b", 0.25, 0.3852, 0.7298]], "relaxed_in": "r²SCAN", "starting_structure": "a calculated one from the Alexandria database"}, "values": {"net_doping_per_cm3": [1e+18, 1e+19, 1e+20, 1e+21], "seebeck_coefficient_microvolt_per_K": {"300 K": [-544, -347, -157, -25], "600 K": [-613, -415, -218, -51], "900 K": [-626, -452, -256, -76]}, "seebeck_coefficient_with_scattering_by_density_of_states_microvolt_per_K": {"300 K": [-504, -310, -138, -15], "600 K": [-590, -392, -200, -32], "900 K": [-622, -430, -234, -49]}, "seebeck_coefficient_by_axis_microvolt_per_K": {"a": {"300 K": [-544, -347, -157, -26], "600 K": [-613, -415, -219, -52], "900 K": [-609, -453, -256, -78]}, "b": {"300 K": [-435, -236, -44, -87], "600 K": [-614, -422, -275, -158], "900 K": [-569, -592, -414, -230]}, "c": {"300 K": [-545, -347, -157, -24], "600 K": [-612, -414, -218, -48], "900 K": [-646, -451, -253, -70]}}, "conductivity_over_relaxation_time_1e18_per_ohm_m_s": {"300 K": [0.032, 0.32, 3.1, 23], "600 K": [0.029, 0.29, 2.8, 22], "900 K": [0.028, 0.27, 2.6, 21]}, "conductivity_over_relaxation_time_by_axis_1e18_per_ohm_m_s": {"a": {"300 K": [0.051, 0.5, 4.8, 37], "600 K": [0.046, 0.46, 4.5, 36], "900 K": [0.044, 0.42, 4.1, 34]}, "b": {"300 K": [0.00052, 0.0047, 0.021, 0.49], "600 K": [0.00026, 0.0025, 0.021, 0.59], "900 K": [0.00039, 0.0034, 0.035, 0.81]}, "c": {"300 K": [0.045, 0.45, 4.3, 32], "600 K": [0.041, 0.41, 4.0, 31], "900 K": [0.038, 0.37, 3.7, 29]}}, "undoped_seebeck_coefficient_microvolt_per_K": {"600 K": -130, "900 K": -110}, "undoped_seebeck_coefficient_with_scattering_by_density_of_states_microvolt_per_K": {"600 K": -808, "900 K": -586}, "undoped_seebeck_coefficient_by_axis_microvolt_per_K": {"a": {"600 K": 224, "900 K": 144}, "b": {"600 K": 1085, "900 K": 681}, "c": {"600 K": -1106, "900 K": -778}}, "undoped_conductivity_over_relaxation_time_1e18_per_ohm_m_s": {"600 K": 6.6e-05, "900 K": 0.0065}, "undoped_conductivity_over_relaxation_time_by_axis_1e18_per_ohm_m_s": {"a": {"600 K": 0.00014, "900 K": 0.013}, "b": {"600 K": 4.4e-06, "900 K": 0.00037}, "c": {"600 K": 5.5e-05, "900 K": 0.0056}}, "undoped_carriers_of_each_sign_per_cm3": {"600 K": 1300000000000000.0, "900 K": 1.4e+17}, "fermi_level_above_the_conduction_band_bottom_eV": {"300 K": [-0.1, -0.04, 0.04, 0.27], "600 K": [-0.25, -0.13, 0.0, 0.26], "900 K": [-0.42, -0.24, -0.05, 0.25]}, "conductivity_mass_in_electron_masses": {"300 K": [0.87, 0.88, 0.92, 1.2], "600 K": [0.97, 0.97, 1.0, 1.3], "900 K": [1.1, 1.1, 1.1, 1.3]}, "seebeck_mass_in_electron_masses": {"300 K": [1.5, 1.5, 1.4, 0.83], "600 K": [1.3, 1.3, 1.2, 0.86], "900 K": [1.1, 1.1, 1.1, 0.88]}, "highest_power_factor_over_relaxation_time_1e10_W_per_m_K2_s": {"300 K": 7.5, "600 K": 14, "900 K": 20}, "doping_at_that_power_factor_per_cm3": {"300 K": 9e+19, "600 K": 2e+20, "900 K": 3e+20}, "seebeck_coefficient_at_that_power_factor_microvolt_per_K": {"300 K": -163, "600 K": -171, "900 K": -175}, "gap_of_these_bands_eV": 1.26}, "ground_state": {"method": "r²SCAN", "program": "dft", "energy_above_hull_meV_per_atom": 34, "magnetic_order": "none"}, "notes_on_the_results": {"notes": ["The undoped crystal's own electrons and holes change the coefficient by 10 μV/K or more up to 10¹⁸ per cm³ at 900 K, and the second set's often at heavier doping and lower temperature too. Those values hang on the gap, and on giving electrons and holes the same relaxation time. r²SCAN usually makes a gap too narrow. HSE06 gives these bands a gap of 1.98 eV.", "The bands have a gap of 1.26 eV, against a gap of 1.26 eV without spin–orbit coupling.", "Within 0.3 eV of their bottom, the conduction bands have minima at the zone-boundary point k = (0, 1, 0) (one valley). Here k is in the reciprocal axes of the conventional cell. Valleys with a barrier of under 15 meV between them count as one.", "The undoped values hang on the gap, and the coefficient above all on the assumption that electrons and holes have the same relaxation time. At 600 K they hold only for a perfect crystal, since a real one's defects can outnumber so few carriers. At 600 K the coefficient can be tens of μV/K off, since the sums count no state over 18 kT from the Fermi level. At 300 K the gap is too wide for the sums to give them.", "The values without an axis are for grains of all orientations side by side. It can conduct under 5% as well along b as it does at best, so the coefficient there is of little use, and a few carriers of the other sign can set it.", "The remaining notes are on the crystal's structure and ground state.", "The crystal lies 34 meV per atom above another structure of this formula, one from the Materials Project in space group C2/c."]}, "run_times": {"this_property": ["r²SCAN+SOC single point with band energies, 3 runs (10 atoms, 80 k-points): from 12 s (bands at 56 k-points) to 42 s (bands at 191 k-points) on 16 vCPUs (Intel Xeon), summing to 93 s.", "BoltzTraP2, band interpolation and Boltzmann transport (10 atoms, 14 bands, 477 irreducible k-points): 6 s on 4 vCPUs (AMD EPYC).", "BoltzTraP2, band interpolation and search for valleys (10 atoms, 14 bands, 477 irreducible k-points): 3 s on 4 vCPUs (AMD EPYC).", "Together these used 25 vCPU-minutes."]}}